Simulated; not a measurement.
{"formula": "Na2CaNpSe4", "space_group": "P2/m", "property": "magnetic ground state among collinear orders", "method": {"name": "r²SCAN+rVV10", "program": "dft", "known_error": "On compounds of Ce, Yb and the actinides in our tests, it told rightly whether a magnet has a net moment or is an antiferromagnet in 29 of 41, and gave moments to 30 of 43 that have no magnetic order."}, "notes": ["The moments are spins alone, and a site's is that within a sphere whose radius is about 0.4 of its atom's shortest bond.", "A label such as Se1 counts that element's sites, in the structure's order.", "The values with spin–orbit coupling rest on a further run, with no atom moved and the spins started along c. All the others leave it out. A small change in an actinide's spin doesn't show that the coupling matters little.", "A partly filled 5f shell has several states in r²SCAN, and a calculation can end in one that is up to 0.1 eV per atom above the lowest, with another gap and another ranking of the magnetic orders.", "The moments on neptunium are the spins alone, without the orbital moment, which opposes the spin and is usually as large or larger. The real moments on neptunium, and their order, may be quite different, or they may vanish.", "r²SCAN puts the filled 5f levels of neptunium too high and the empty ones too low, so the real gap may be much wider than r²SCAN's.", "With spin–orbit coupling a gap in r²SCAN+rVV10 is usually too narrow, so it needn't be nearer the real one than the gap without."], "caution": "Some of these results are doubtful; see the notes after them.", "values": {"magnetic_order": "antiferromagnetic", "kind_of_order_is_decided_in_this_method": false, "net_moment_μB_per_formula_unit": 0.0, "site_moments_μB": {"Np": [3.05, -3.05], "Se1": [0.05, -0.05], "Se2": [0.05, -0.05]}, "with_spin_orbit": {"sizes_of_spin_moments_μB": {"Np": 2.89}}, "without_it_on_the_same_k_points": {"sizes_of_spin_moments_μB": {"Np": 3.05}}, "list_of_orders": null}, "structure": {"cell": {"a": 7.198, "b": 4.186, "c": 7.221, "beta": 109.05}, "sites": [["Na", "1a", 0, 0, 0], ["Na", "1e", 0.5, 0.5, 0], ["Ca", "1f", 0, 0.5, 0.5], ["Np", "1g", 0.5, 0, 0.5], ["Se", "2m", 0.2576, 0, 0.7327], ["Se", "2n", 0.264, 0.5, 0.2661]], "relaxed_in": "r²SCAN+rVV10", "starting_structure": "a calculated one from the Alexandria database"}, "ground_state": {"method": "r²SCAN+rVV10", "program": "dft", "energy_above_hull_meV_per_atom": null}, "notes_on_the_results": {"notes": ["The magnetic order is undecided, since the states that were compared may fill their orbitals differently. The values are for the one that ends lowest. Spins are parallel out to 7.20 Å, and opposed in all of the Np–Np pairs at 7.22 Å and in none at 8.33 Å. The spins form alternating (001) layers, 6.8 Å apart.", "This is the lowest state found from eight collinear starts. With the full k-points, and relaxed only where that promised a gain, this state lies 1.0 meV per Np below parallel spins. Relaxing this order promised next to no gain, so its structure is the one to which the parallel start relaxed. The order that is lowest in rougher runs has no final run to set against this one, so the pattern of the opposed spins is in doubt.", "Two rougher runs on one structure, from the same starting spins, ended 23 meV per atom apart, probably in different states of the electrons, so the differences between the crystal's magnetic orders are in doubt."]}}